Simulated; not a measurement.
{"material": "amorphous Nb₅₅Ti₂₄Hf₂₁ oxide", "family": "optical oxide films and glasses", "design": {"base": "Nb", "second": "Hf", "second_percent": 21, "third": "Ti", "third_percent": 24, "fourth": null, "fourth_percent": 0}, "nominal_atomic_percent": {"Hf": 6.41, "Nb": 16.79, "O": 69.47, "Ti": 7.33}, "method": "One cell of this glass, which learned potentials quenched from the melt and DFT then relaxed. One cell's values scatter about the glass's. Springs kept the hot anions from pairing. So fast a quench leaves more disorder than a real glass has, and the composition may really crystallise or unmix. VASP then calculated the cells in r²SCAN+rVV10 at one k-point, without spin. A cell counts as relaxed if no force is over 0.15 eV/Å. A learned potential proposes how the ions follow a strain or a field, and directions in which it slides are pinned. That can leave one cell's modulus a fifth too high. The moduli are Voigt's averages, an upper bound. Neighbours are counted within 1.32 times the cation's usual distance to its three nearest anions, and their means are over the cations. The mean bond length averages each kind of bond's median. The formation energy is from the elements' crystals and molecules, whose runs had their own cutoff and k-meshes, with no correction. The electrons' responses are plain r²SCAN's. The spectrum is of independent electrons on a finer mesh, with the empty bands raised by HSE06's shift. Tauc's line is fitted where α is 30,000 to 200,000 per cm, and no gap is given where it ends well below the cells' lowest transitions. The index is at 633 nm, from ε∞ in a finite field, with that spectrum's dispersion.", "check_against_measurements": {"summary": "Against measurements on dense films and bulk glasses of oxides and oxynitrides, this method's mean error, and its root-mean-square error in a change, were: density 1% low and 5% (45 cases); Young's modulus 18% low and 21% (29 cases); index 1% high and 3% (34 cases); dielectric constant κ 3% low and 37% (76 cases); Tauc gap 13% low and 23% (31 cases, and 1 with no value). Over amorphous materials of all sorts, they were 1% high and 2% for 50 bond lengths, and 1% high and 13% for 53 coordination numbers. No formation energy or thermal conductivity was compared.", "properties": {"density": {"bar": "met", "least_change_taken_as_resolved": "12%"}, "Young's modulus": {"bar": "missed, with an error in a change of 21% (23% among films), against a bar of 11% and 64% for predicting no change", "least_change_taken_as_resolved": "26%"}, "refractive index": {"bar": "missed, with an error in a change of 4.1% among films, against a bar of 3.5% and 19% for predicting no change", "least_change_taken_as_resolved": "7%"}, "dielectric constant κ": {"bar": "missed, with an error in a change of 37% (45% among films), against a bar of 15% and 90% for predicting no change", "least_change_taken_as_resolved": "57%"}, "Tauc gap": {"bar": "missed, with an error in a change of 23%, against a bar of 9% and 39% for predicting no change", "least_change_taken_as_resolved": "26%"}, "mean bond length": {"bar": "missed, with an error in a change of 2.7% among films, against a bar of 2% and 22% for predicting no change", "least_change_taken_as_resolved": "4%"}, "mean coordination number": {"bar": "missed, with an error in a change of 13% (15% among films), against a bar of 10% and 69% for predicting no change", "least_change_taken_as_resolved": "17%"}}}, "atoms_in_the_cell": {"Hf": 7, "Nb": 16, "O": 68, "Ti": 7}, "density_g_per_cm3": 5.693, "youngs_modulus_gpa": 95.619, "mean_coordination": 6.1, "mean_bond_length_angstrom": 2.019, "formation_energy_ev_per_atom": -3.124, "static_dielectric_constant": 24.789, "refractive_index": 2.288, "tauc_gap_ev": 4.066, "bulk_modulus_gpa": 100.697, "shear_modulus_gpa": 35.632, "electronic_dielectric_constant": 4.967, "hse06_gap_between_levels_at_gamma_ev": 4.135, "failures": [], "structure_from_the_learned_potential": {"cubic_cell_side_angstrom": 10.723, "positions_angstrom": {"Hf": [[10.211, 4.637, 6.03], [0.429, 7.602, 0.001], [4.159, 7.227, 10.233], [3.8, 0.121, 2.697], [9.505, 1.579, 5.096], [7.612, 0.419, 1.839], [5.374, 7.899, 3.435]], "Nb": [[0.518, 7.48, 7.505], [2.247, 7.878, 2.597], [8.754, 8.261, 2.393], [6.345, 0.162, 4.639], [3.356, 3.222, 10.103], [6.094, 1.431, 9.302], [7.703, 7.756, 9.639], [1.358, 9.8, 5.037], [5.765, 6.438, 6.911], [0.845, 2.048, 8.436], [7.474, 5.09, 3.913], [2.926, 5.875, 4.876], [6.674, 4.666, 0.45], [2.227, 2.68, 4.658], [2.587, 10.563, 9.963], [8.697, 10.495, 8.097]], "O": [[3.539, 4.192, 4.258], [9.295, 5.137, 4.121], [0.361, 7.932, 2.014], [8.03, 0.936, 3.868], [0.557, 5.263, 7.905], [8.556, 3.372, 5.628], [10.019, 6.706, 6.239], [3.953, 5.049, 6.668], [5.584, 1.552, 5.388], [4.795, 7.016, 5.315], [9.464, 9.012, 7.217], [8.81, 4.365, 0.392], [4.076, 8.731, 2.035], [0.408, 5.534, 0.073], [5.499, 3.378, 10.43], [5.41, 5.942, 0.682], [1.408, 4.56, 5.329], [1.619, 5.872, 3.089], [1.099, 9.526, 10.393], [1.985, 9.815, 3.091], [7.007, 9.185, 2.623], [2.334, 3.495, 8.41], [4.823, 9.691, 4.332], [7.242, 7.604, 7.755], [8.36, 1.201, 6.775], [5.816, 2.555, 7.533], [5.764, 0.75, 2.781], [7.251, 9.432, 5.601], [10.375, 10.467, 5.014], [3.319, 2.564, 6.207], [0.126, 2.614, 6.797], [6.105, 8.088, 10.365], [9.257, 9.913, 1.876], [2.148, 6.644, 6.612], [10.43, 3.278, 9.583], [7.601, 5.76, 9.74], [3.819, 6.638, 3.179], [3.009, 1.886, 3.193], [6.523, 0.68, 0.21], [1.773, 7.182, 9.006], [3.707, 9.155, 9.688], [7.064, 6.736, 2.952], [3.005, 3.941, 1.069], [4.678, 7.037, 8.29], [6.446, 4.784, 7.309], [8.498, 9.492, 9.74], [10.106, 0.741, 8.769], [3.516, 5.216, 9.607], [0.361, 2.399, 4.267], [8.937, 7.417, 0.662], [3.368, 0.377, 0.859], [8.967, 1.764, 1.302], [1.958, 0.575, 8.23], [6.1, 4.197, 4.84], [7.031, 4.162, 2.238], [4.168, 1.51, 9.409], [7.748, 2.471, 9.084], [8.949, 4.534, 7.801], [9.232, 8.092, 4.2], [2.419, 7.011, 0.772], [7.349, 6.538, 5.492], [1.812, 2.015, 10.326], [1.286, 9.046, 6.812], [2.021, 7.846, 4.528], [0.466, 3.614, 1.906], [6.705, 10.715, 8.311], [9.883, 7.107, 9.062], [2.279, 0.577, 5.279]], "Ti": [[4.922, 3.394, 6.121], [7.656, 3.177, 7.38], [10.005, 3.018, 0.688], [8.422, 8.008, 5.846], [2.47, 5.406, 8.046], [1.548, 4.986, 1.51], [9.627, 5.083, 9.448]]}}, "structure_relaxed_by_dft": {"cubic_cell_side_angstrom": 10.665, "positions_angstrom": {"Hf": [[10.218, 4.632, 5.966], [0.366, 7.577, 10.66], [4.147, 7.202, 10.142], [3.676, 0.139, 2.877], [9.446, 1.611, 5.045], [7.517, 0.359, 1.87], [5.406, 7.794, 3.423]], "Nb": [[0.554, 7.474, 7.477], [2.253, 7.815, 2.556], [8.766, 8.12, 2.42], [6.355, 0.096, 4.721], [3.287, 3.204, 10.045], [6.027, 1.479, 9.256], [7.672, 7.726, 9.578], [1.41, 9.702, 4.986], [5.738, 6.351, 6.889], [0.737, 1.984, 8.347], [7.535, 5.011, 3.991], [2.971, 5.831, 4.823], [6.632, 4.626, 0.515], [2.183, 2.678, 4.514], [2.533, 10.536, 10.005], [8.491, 10.373, 7.796]], "O": [[3.678, 4.129, 4.295], [9.349, 5.244, 4.029], [0.274, 7.738, 2.028], [7.971, 0.933, 3.85], [0.56, 5.255, 7.842], [8.527, 3.484, 5.422], [10.017, 6.667, 6.17], [3.97, 4.965, 6.688], [5.465, 1.498, 5.33], [4.759, 6.857, 5.221], [9.586, 8.867, 7.199], [8.744, 4.269, 0.427], [4.065, 8.744, 2.157], [0.375, 5.488, 0.035], [5.438, 3.371, 10.417], [5.39, 5.925, 0.712], [1.448, 4.498, 5.231], [1.64, 5.823, 3.1], [1.013, 9.492, 10.368], [1.799, 9.686, 2.953], [7.026, 9.129, 2.843], [2.286, 3.464, 8.365], [4.946, 9.487, 4.518], [7.24, 7.595, 7.697], [8.194, 1.372, 6.675], [5.638, 2.676, 7.494], [5.669, 0.627, 2.834], [7.537, 9.612, 5.885], [10.43, 10.52, 5.165], [3.108, 2.437, 6.133], [0.101, 2.622, 6.671], [6.069, 8.065, 10.325], [9.122, 9.775, 1.761], [2.151, 6.575, 6.534], [10.304, 3.212, 9.493], [7.585, 5.724, 9.751], [3.824, 6.559, 3.086], [3.018, 2.045, 3.014], [6.501, 0.71, 0.195], [1.773, 7.168, 8.951], [3.656, 9.127, 9.718], [7.149, 6.679, 2.899], [2.946, 3.963, 1.044], [4.641, 7.081, 8.197], [6.504, 4.917, 7.618], [8.402, 9.496, 9.506], [9.93, 0.71, 8.457], [3.52, 5.198, 9.535], [0.359, 2.336, 4.123], [8.891, 7.409, 0.604], [3.214, 0.359, 0.996], [8.91, 1.706, 1.358], [1.922, 0.572, 8.213], [6.173, 4.216, 5.142], [6.977, 4.131, 2.351], [4.093, 1.484, 9.436], [7.618, 2.58, 8.975], [8.919, 4.512, 7.685], [9.303, 8.196, 4.241], [2.392, 6.999, 0.745], [7.299, 6.583, 5.423], [1.703, 2.007, 10.276], [1.427, 9.006, 6.756], [2.059, 7.822, 4.502], [0.447, 3.586, 1.899], [6.555, 0.065, 8.185], [9.815, 7.045, 8.991], [2.607, 0.404, 4.883]], "Ti": [[4.738, 3.258, 5.98], [7.51, 3.258, 7.264], [9.95, 2.925, 0.687], [8.519, 7.936, 5.855], [2.476, 5.35, 7.984], [1.488, 4.976, 1.49], [9.535, 5.026, 9.384]]}}, "run_times": ["melt and quench on the learned potential PET-MAD-S 1.6 (with VASP's single points, to correct its pressure), 6 runs (98 to 102 atoms): 9,614 to 14,317 s each on 4 vCPUs (AMD EPYC).", "r²SCAN+rVV10 relaxation in VASP, 6 runs (98 to 102 atoms): 704 to 7,485 s each on 16 vCPUs (AMD EPYC).", "r²SCAN response to a field in VASP, 4 runs (98 to 102 atoms): 1,943 to 2,990 s each on 16 vCPUs (AMD EPYC).", "r²SCAN+rVV10 force constants in VASP, 4 runs (98 to 102 atoms): 644 to 1,287 s each on 16 vCPUs (AMD EPYC, Intel Xeon).", "r²SCAN+rVV10 elastic constants in VASP, 6 runs (98 to 102 atoms): 925 to 5,746 s each on 16 vCPUs (AMD EPYC, Intel Xeon).", "HSE06 levels in VASP, 4 runs (98 to 102 atoms): 232 to 409 s each on 16 vCPUs (AMD EPYC, Intel Xeon).", "r²SCAN optical spectrum in VASP, 4 runs (98 to 102 atoms): 579 to 1,600 s each on 16 vCPUs (AMD EPYC, Intel Xeon)."]}